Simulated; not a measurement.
{"formula": "YCo2CP", "space_group": "Cmcm", "property": "plasma frequency and Fermi velocity", "method": {"name": "r²SCAN", "program": "The DFT code and BoltzTraP2 26.3.1", "known_error": "In our tests on 28 metals, its plasma frequencies missed the measured ones by 13% in the median and were mostly too high, most of all in the magnets Fe and FeSn, at 1.7 and 2.6 times the measured."}, "notes": ["BoltzTraP2 interpolated the bands from 2535 irreducible k-points. The sums over the Fermi surface are at 300 K, without spin–orbit coupling. The plasma frequency is Drude's, unscreened. All electrons are taken to have one mean free path λ, which isn't calculated. Correlations that make electrons heavier are left out.", "These are the figures of the magnetic order that is given, and can change much with that order.", "The remaining notes are on the crystal's structure and ground state.", "r²SCAN puts the magnetic metals Cr, Fe and Co too low in energy beside many of their compounds, so one that has been made can seem unstable, most of all where that element is among its competing phases."], "caution": "The crystal's structure or ground state is in some doubt; see the notes after the results.", "values": {"plasma_frequency_eV": 2.07, "rms_fermi_velocity_1e5_m_per_s": 1.93, "resistivity_times_mean_free_path_1e-16_ohm_m2": 24.6, "lowest_plasma_frequency_eV": 1.8, "highest_plasma_frequency_eV": 2.33, "resistivity_times_mean_free_path_along_best_axis_1e-16_ohm_m2": 19.4, "resistivity_times_mean_free_path_along_worst_axis_1e-16_ohm_m2": 30.1}, "structure": {"cell": {"a": 3.659, "b": 10.411, "c": 6.585}, "sites": [["Y", "4c", 0, 0.4542, 0.25], ["Co", "8f", 0, 0.1664, 0.0552], ["C", "4a", 0, 0, 0], ["P", "4c", 0, 0.7301, 0.25]], "relaxed_in": "r²SCAN", "starting_structure": "a calculated one, made by putting other elements into a structure from the Materials Project or the Crystallography Open Database and relaxing it with the learned potential PET-OMat"}, "ground_state": {"method": "r²SCAN", "program": "dft", "energy_above_hull_meV_per_atom": 110, "magnetic_order": "antiferromagnetic"}, "notes_on_the_results": {"notes": ["The plasma frequency is 2.33 eV along b, 2.06 along a and 1.80 along c, with a root mean square of 2.07. On their own k-mesh, these sums have 0.55 states per eV and atom at the Fermi level.", "The resistivity times λ is 19.4 × 10⁻¹⁶ Ω m² along b, 26.9 along a and 30.1 along c, with a harmonic mean of 24.6.", "The remaining notes are on the crystal's structure and ground state.", "DFT often gives a metal weak moments that the real one lacks, so this one's may not be real."]}, "run_times": {"this_property": ["r²SCAN single point with band energies, 16 runs (20 atoms, 400 k-points, spin-polarised): from 32 s (bands at 60 k-points) to 2.1 min (bands at 423 k-points) on 16 vCPUs (AMD EPYC), summing to 17 min.", "BoltzTraP2, band interpolation and Boltzmann transport, 5 runs (20 atoms): from 3 s (18 bands, 60 irreducible k-points) to 46 s (20 bands, 2,535 irreducible k-points) on 4 vCPUs (AMD EPYC), summing to 65 s.", "Together these used 4.7 vCPU-hours."]}}